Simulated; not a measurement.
{"property": "binding of a point defect to a dislocation", "host": "SiC", "host_structure": "4H", "dislocation": "basal 90° Shockley partial", "burgers_vector": "1/3⟨1-100⟩, 1.78 Å long", "line": "⟨11-20⟩", "glide_plane": "(0001)", "core": "C core", "form": "glide set, with the double-period reconstruction", "defect": "Ge in place of Si", "series": ["Substitutes for Si, and its vacancy, at the basal 90° Shockley partial (C core; double period) in 4H-SiC, by defect", "Ge in place of Si at the dislocations of 4H-SiC, by dislocation"], "definition": "The defect's energy in the perfect crystal less that at its best place found at the core, each over the same cell without it, so that a positive value means attraction. The defect is defined by the atoms added and removed, and may take any shape. The main value has the Fermi level at the middle of each method's own gap, and on each side the charge that HSE06 makes stable there, among those found. The cores' own bands keep their filling.", "cell": "A periodic cell of 896 atoms, 12.3 Å long along the line, has two straight dislocations of opposite sign, joined by a ribbon of single Shockley stacking fault. Each lies 19 Å from the nearest other, and the cell was strained to cancel its mean stress, except along the line. The two cores are chemically unlike. One dislocation takes the defect.", "method": "Plane-wave PAW DFT in our DFT code, at 0 K, with no vibrations or spin–orbit coupling. Every run has a cutoff of 330 eV (the middle of its fade, and below the program's default for many elements) and Gaussian smearing of 0.01 eV. r²SCAN relaxed the structures, at its own lattice. The values in HSE06 and a dielectric-dependent r²SCAN hybrid (15.1% exact exchange, which is 1/ε∞ in r²SCAN) are single points on those. Each supercell's energy follows our DFT code's search for lower electronic states, magnetic ones included. The reference is a perfect supercell of 896 atoms with the same length along the line. Forces are under 0.02 eV/Å, at the k-point (¼, ¼, ¼). Charged cells have Kumagai and Oba's correction, with r²SCAN's static permittivity (a mean of 10.0), and the two cells are aligned by the potential at the atoms farthest from the cores. A charge counts only where our own test finds its carriers bound to the defect, and not spread through the cell or along a core. A carrier that only a hybrid's own relaxation would trap is missed.", "search": "At the core the learned potential PET-MAD made 64 relaxations, from unlike sites and from random leaps. At each charge of the main search another learned potential relaxed 43 starts. DFT relaxed 19 structures: the lowest of those and some sites picked for their strain or bonding, and at other charges its own lowest and some with a bond opened. The perfect crystal was searched likewise, with 6 in DFT.", "known_errors": "This kind of calculation missed its small check against measurements. In Si, r²SCAN binds neutral O 44% and neutral B 90% more strongly than measured, and neutral Au 53% more weakly, though measurements average over sites. A weaker check of sites, mostly against images of nitride alloys, passed with 9 of 10: in eight cases in GaN, AlN and diamond (four from one experiment) r²SCAN puts the solute on the observed side of the core, as its size alone would, and in GaN it picks the dislocation that gathers more Al, but not the one that gathers more Mg. Binding energies in other hosts, and the charge levels, are unchecked. In 15 repeats, a cell with 1.8 times the atoms changed r²SCAN's binding by 0.025 eV (3%) on average, and by up to 0.08 eV (20%) for a charged dopant in GaAs. In 5, a longer line changed it by 0.016 eV (1%) on average. In 29 random cases, two searches from different seeds, one twice as wide and neither with exchanges of atoms, gave main values within 0.05 eV in 25. For a vacancy and an interstitial in SiC they differed by 0.6 and 0.7 eV (19 and 66%). In 6 cases the energy at some charge differed by over 0.1 eV, so the other charges and the levels are less sure. On 67 bindings in 14 semiconductors, r²SCAN in VASP differed by 0.024 eV (2%) on average, and at most by 0.18 eV (43%), for Cu in InP. That leaves out five in which VASP ended in another spin state, and those in which it gave no value. In 58 tests of r²SCAN, PBEsol and RPBE on small cells, these settings gave forces within 0.5% of those at 600 eV with the default cores.", "charge": {"at_the_core": 0, "in_the_perfect_crystal": 0}, "binding_energy_eV": {"r²SCAN": 0.27, "HSE06": 0.28, "dielectric-dependent r²SCAN hybrid": 0.28}, "agreement": "All find attraction. They span 0.01 eV, or 4% of their mean size.", "by_charge": {"+2": {"r²SCAN at the core": "leaves holes in a band", "r²SCAN in the perfect crystal": "leaves holes in a band"}, "0": {"r²SCAN at the core": "4 C at 1.96–2.05 Å, 0.0 μB", "r²SCAN in the perfect crystal": "4 C at 1.95–1.96 Å, 0.0 μB", "binding_eV": {"r²SCAN": 0.27, "HSE06": 0.28}}, "−1": {"r²SCAN at the core": "4 C at 1.97–2.05 Å, 1.0 μB, but not stable while the clean core is neutral, so the core itself may hold these carriers", "r²SCAN in the perfect crystal": "not calculated"}, "−2": {"r²SCAN at the core": "4 C at 1.97–2.05 Å, 0.0 μB, but not stable while the clean core is neutral, so the core itself may hold these carriers", "r²SCAN in the perfect crystal": "leaves electrons in a band"}}, "charge_levels": {"about": "Transitions between the charges that count, in eV above the perfect crystal's valence edge, so with no shallow, hydrogen-like ones. HSE06 has only the charges that r²SCAN makes stable in or near its gap, at the core or in the crystal. The core's are given only within the window in which the clean core stays neutral, as judged by the clean array's bands and by opening a bond to trap two carriers.", "r²SCAN": {"crystal's_gap": 2.61, "in_the_perfect_crystal": "none found", "window": [0.48, 2.4], "at_the_core": "none found", "binding_eV_with_the_Fermi_level_at_the_window's_ends": [0.27, 0.27]}, "HSE06": {"crystal's_gap": 3.14, "in_the_perfect_crystal": "none found", "window": [0.49, 2.91], "at_the_core": "none found", "binding_eV_with_the_Fermi_level_at_the_window's_ends": [0.28, 0.28]}}, "by_place": {"about": "r²SCAN's binding at each unlike place that it relaxed, with the charge 0 there and in the perfect crystal. The crystal has hexagonal and cubic sites, and the reference is the lower, so a place of the other sort includes their difference.", "columns": ["x from the core's middle (Å)", "y", "the clean site's volume (% over the crystal's)", "nearest atoms", "binding (eV)"], "rows": [[1.8, 3.1, 6.5, "4 C at 1.96–2.05 Å", 0.27], [-1.0, 3.1, 5.3, "4 C at 1.94–2.04 Å", 0.24], [0.5, 0.6, 5.9, "4 C at 1.92–2.08 Å", 0.21], [2.9, 0.6, 7.4, "4 C at 1.91–2.05 Å", 0.2], [6.2, -9.4, 0.2, "4 C at 1.95 Å", -0.04, "between the dislocations"], [2.6, -1.9, -5.8, "4 C at 1.91–1.95 Å", -0.2]]}, "structures_in_r²SCAN": {"about": "Of the main states. Atoms are given in Å from the guest, with z along the line, and at the core y normal to (0001). The crystal's nearest neighbours are 1.89 Å apart. A Löwdin charge depends on its basis, and suits only a comparison of the two places.", "clean_core": {"period_ang": 6.16, "in_6.16_ang_of_line": {"rings_of_3_4_5_or_7_atoms": {"5": 4, "7": 8}, "atoms_without_their_four_usual_neighbours": {"C bonded to 1 C and 3 Si": 4}}, "shortest_and_longest_bonds_ang": {"Si–C": [1.82, 2.0], "C–C": [1.68, 1.69]}, "least_and_greatest_bond_angle_deg": [92, 136]}, "at_the_core": {"ang_from_the_core's_middle": 3.6, "side": "away from the extra half-plane (stretched)", "clean_site's_Voronoi_volume_percent_over_the_crystal's": 6.5, "clean_site's_neighbours": {"C": 4}, "electron's_potential_energy_at_the_clean_site_over_the_far_atoms'_eV": -0.34, "nearest_atoms": "4 C at 1.96–2.05 Å", "ang_off_its_site": 0.02, "host_atoms_that_moved_over_0.3_bonds": 0, "Lowdin_charge_e": 0.88, "moment_added_to_the_cell_muB": 0.0, "atoms": ["Ge 0.00 0.00 0.00", "C 1.03 -0.58 -1.57", "C 1.06 -0.58 1.59", "C -0.01 2.01 0.00", "C -1.95 -0.62 -0.10", "Si 1.16 -2.47 -1.43", "Si 0.09 0.08 3.08", "Si 0.09 0.08 -3.10", "Si -2.74 0.04 1.49", "Si -0.91 2.62 -1.55", "Si -0.91 2.62 1.54", "Si 1.79 2.63 0.01", "Si 2.80 0.10 -1.52", "Si -2.75 0.04 -1.64", "Si 2.81 0.12 1.56", "C 0.36 -3.21 0.23", "Si 1.33 -2.46 1.63"]}, "in_the_perfect_crystal": {"nearest_atoms": "4 C at 1.95–1.96 Å", "ang_off_its_site": 0.0, "host_atoms_that_moved_over_0.3_bonds": 0, "Lowdin_charge_e": 0.89, "moment_added_to_the_cell_muB": 0.0, "relaxation_volume_from_the_cell's_pressure_ang3": 3.0, "atoms": ["Ge 0.00 0.00 0.00", "C -0.92 -0.66 -1.59", "C -0.92 -0.66 1.59", "C 1.84 -0.66 0.00", "C 0.00 1.96 0.00", "Si 0.00 0.00 3.09", "Si 0.00 0.00 -3.09", "Si -2.68 0.00 -1.55", "Si 2.68 0.00 1.54", "Si 2.68 0.00 -1.54", "Si -2.68 0.00 1.55", "Si -0.89 2.53 1.55", "Si -0.89 2.53 -1.55", "Si 1.78 2.53 0.00", "Si -0.89 -2.53 1.55", "Si -0.89 -2.53 -1.55", "Si 1.79 -2.53 0.00"]}}, "run_times": ["r²SCAN relaxation of the host alone in the dipole's cell, with a search for lower electronic states, in our DFT code (896 atoms): 516 s on 32 vCPUs (AMD EPYC).", "a search of a defect's sites and shapes, with the learned potential PET-MAD, 2 runs (896 atoms): 244 to 275 s each on 16 vCPUs (AMD EPYC).", "r²SCAN relaxation of the defect in the dipole's cell, with a search for lower electronic states, in our DFT code, 19 runs (896 atoms): 31 to 68 s each on one H100.", "relaxations with a learned potential, and not DFT, 7 runs (896 atoms): 5 to 9 s each on one shared H100.", "r²SCAN relaxation of the host after the guest has left, in the dipole's cell, with a search for lower electronic states, in our DFT code, 2 runs (896 atoms): 33 to 39 s each on one H100.", "HSE06 single point of the defect in the dipole's cell, with a search for lower electronic states, in our DFT code, 3 runs (896 atoms): 62 to 86 s each on one H100.", "HSE06 single point of the host alone in the dipole's cell, with a search for lower electronic states, in our DFT code (896 atoms): 58 s on one H200.", "r²SCAN relaxation of carriers that the clean core traps, in the dipole's cell, with a search for lower electronic states, in our DFT code, 2 runs (896 atoms): 707 to 1,144 s each on 32 vCPUs (AMD EPYC).", "HSE06 single point of carriers that the clean core traps, in the dipole's cell, with a search for lower electronic states, in our DFT code (896 atoms): 91 s on one H200.", "dielectric-dependent r²SCAN hybrid single point of the defect in the dipole's cell, with a search for lower electronic states, in our DFT code (896 atoms): 86 s on one H100.", "dielectric-dependent r²SCAN hybrid single point of the host alone in the dipole's cell, with a search for lower electronic states, in our DFT code (896 atoms): 86 s on one H100.", "r²SCAN relaxation of the host alone in the perfect supercell, with a search for lower electronic states, in our DFT code (896 atoms): 455 s on 32 vCPUs (AMD EPYC).", "r²SCAN relaxation of the defect in the perfect supercell, with a search for lower electronic states, in our DFT code, 6 runs (896 atoms): 31 to 39 s each on one H100.", "HSE06 single point of the defect in the perfect supercell, with a search for lower electronic states, in our DFT code (896 atoms): 63 s on one H100.", "HSE06 single point of the host alone in the perfect supercell, with a search for lower electronic states, in our DFT code (896 atoms): 61 s on one H200.", "dielectric-dependent r²SCAN hybrid single point of the defect in the perfect supercell, with a search for lower electronic states, in our DFT code (896 atoms): 87 s on one H100.", "dielectric-dependent r²SCAN hybrid single point of the host alone in the perfect supercell, with a search for lower electronic states, in our DFT code (896 atoms): 88 s on one H100."]}